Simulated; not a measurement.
{"formula": "PbI2", "space_group": "P3m1", "property": "orbital make-up of the electronic states", "method": {"name": "r²SCAN+rVV10, with Löwdin's projections of the states", "program": "our DFT code", "known_error": "In our tests on 61 crystals, our DFT code and VASP agreed within 0.05 eV on a centre and 1 point on a share nine times in ten, but another choice of orbitals often changes a share by 10 to 60% of itself, and typically moves a centre by 0.1 eV, or by 0.3 for an early metal's d and 0.7 for a metal's p."}, "notes": ["Our DFT code projects the states on free atoms' orbitals, made orthogonal by Löwdin's method, and our own script averages over energy, so counts and shares are approximate.", "A shell's centre is the mean energy of the middle 80% of its filled states, over all its element's atoms, and its marks are the means around their 10% and 90% points. Its count includes its share of the bonds, so a formally empty shell has one too.", "Energies are from the valence-band top, and states are counted down to −17 eV. A shell may have gaps between its marks, so its centre is a mean and needn't be a level. Weight in a distant band can pull a mark far out, and the centre too.", "The shares of the highest filled and the lowest empty state are means over any states that are degenerate with them. Those within 0.3 eV can differ, since a flatter band nearby can outweigh that state.", "The rest of the states lies in shells that aren't named, such as most elements' outer s, or in no orbital, as between the atoms.", "These states are calculated without spin–orbit coupling, which would split I 5p and Pb 6p.", "The remaining notes are on the crystal's structure and ground state.", "Without spin–orbit coupling, the gap in r²SCAN+rVV10 of a halide of Tl or Pb is typically about 10% too narrow.", "With spin–orbit coupling a gap in r²SCAN+rVV10 is usually too narrow, so it needn't be nearer the real one than the gap without."], "values": {"filled_shells": {"Pb 6s": {"electrons_per_atom": 2.0, "centre_eV": -6.92, "lower_mark_eV": -8.5, "upper_mark_eV": -1.4}, "Pb 6p": {"electrons_per_atom": 1.6, "centre_eV": null, "lower_mark_eV": null, "upper_mark_eV": -1.5}, "I 5p": {"electrons_per_atom": 5.3, "centre_eV": -1.56, "lower_mark_eV": -3.1, "upper_mark_eV": -0.5}}, "shares_within_0.3_eV_of_the_valence_band_top_percent": {"I 5p": 84, "Pb 6s": 14, "Pb 6p": 1, "the rest": 1}, "shares_within_0.3_eV_of_the_conduction_band_bottom_percent": {"Pb 6p": 78, "I 5p": 7, "the rest": 14}, "shares_of_the_highest_filled_state_percent": {"I 5p": 83, "Pb 6s": 15, "the rest": 2}, "shares_of_the_lowest_empty_state_percent": {"Pb 6p": 82, "I 5p": 2, "the rest": 17}}, "structure": {"cell": {"a": 4.56, "c": 21.182}, "sites": [["Pb", "1a", 0, 0, 0], ["Pb", "1a", 0, 0, 0.3329], ["Pb", "1b", "1/3", "2/3", 0.6665], ["I", "1a", 0, 0, 0.5776], ["I", "1b", "1/3", "2/3", 0.244], ["I", "1b", "1/3", "2/3", 0.9112], ["I", "1c", "2/3", "1/3", 0.0888], ["I", "1c", "2/3", "1/3", 0.4217], ["I", "1c", "2/3", "1/3", 0.7553]], "relaxed_in": "r²SCAN+rVV10", "starting_structure": "a measured one from the Crystallography Open Database"}, "ground_state": {"method": "r²SCAN+rVV10", "program": "our DFT code", "energy_above_hull_meV_per_atom": 0, "magnetic_order": "none"}, "notes_on_the_results": {"notes": ["Part of Pb 6p lies far down, among the s bands, which pull its lower mark down to −11.2 eV, and can pull its centre too, which comes out at −3.20 eV, so neither is given as a value."]}, "run_times": {"this_property": ["Our DFT code, r²SCAN+rVV10 single point with density of states (9 atoms, 147 k-points, 588-point k-mesh for the density of states): 34 s on 16 vCPUs (AMD EPYC)."]}}